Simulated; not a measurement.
{"formula": "Sr2Te2S5", "space_group": "P-1", "property": "large polarons", "method": {"name": "r²SCAN+rVV10, by Fröhlich's model and Feynman's solution of it, from the band masses, the Born charges and the vibrations at Γ, with the response to a field in r²SCAN", "program": "dft", "known_error": "In our tests on six simple semiconductors and halides, the electrons' coupling lay within 20% of the value that follows from measurements in five (listed by Devreese, arXiv:cond-mat/0004497) and was half of it in CuCl (whose measured phonon we took from memory), and holes, edges of d or f bands and compounds of Pb, Bi or Po weren't tested."}, "notes": ["Spin–orbit coupling is left out. Where an edge is made of the levels of Te, other than s levels, it can change that carrier's mass severalfold, and the other values change with the mass.", "Masses are in electron masses, at the polar phonons' energy from each band edge, and α is the Fröhlich coupling. The model leaves out short-range forces, which can trap a carrier whatever its α.", "Here k is in the reciprocal vectors of the cell that is given.", "The remaining notes are on the crystal's structure and ground state.", "Without spin–orbit coupling, a narrow gap in r²SCAN+rVV10 of a compound of Sb, Te, Hg or Tl can be too wide as well as too narrow."], "caution": "Some of these results are doubtful; see the notes after them.", "structure": {"cell": {"a": 5.747, "b": 5.952, "c": 7.972, "alpha": 66.98, "beta": 79.7, "gamma": 84.4}, "sites": [["Sr", "2i", 0.3224, 0.6337, 0.2281], ["Te", "2i", 0.2268, 0.9337, 0.6986], ["S", "1a", 0, 0, 0], ["S", "2i", 0.196, 0.5766, 0.6333], ["S", "2i", 0.4153, 0.1601, 0.1716]], "relaxed_in": "r²SCAN+rVV10", "starting_structure": "a calculated one from the Alexandria database"}, "values": {"electron_frohlich_coupling": null, "electron_polaron_binding_meV": null, "electron_polaron_mass_m_e": null, "hole_frohlich_coupling": null, "hole_polaron_binding_meV": null, "hole_polaron_mass_m_e": null, "mean_longitudinal_polar_phonon_meV": null}, "ground_state": {"method": "r²SCAN+rVV10", "program": "dft", "energy_above_hull_meV_per_atom": 86, "magnetic_order": "none"}, "notes_on_the_results": {"notes": ["A vibration at Γ is imaginary, at 135i cm⁻¹, so the crystal would distort. That vibration's kinetic energy is 95% S.", "ε∞ is 7.73. What follows is for the undistorted crystal, and leaves out any vibration that stays imaginary with the long wave's own field. By the others, 1/ε∞ − 1/ε₀, as a mean over directions, is 0.0600. The longitudinal polar modes that screen most lie between 8 and 42 meV. One mean stands for them only roughly. Of all this, only ε∞ counts as a value.", "Electrons, at the zone-boundary point k = (0, 0.5, 0.5): the conductivity mass is 0.68, and α uses ⟨√m⟩² = 0.82. Summed over the polar modes, α is 1.37, and with a mean phonon of 23 meV the length √(ħ/2mω) is 14.2 Å. The polaron is bound by 32.1 meV, and its mass is 0.94. With the band's anisotropy, the coupling is taken to add to the polaron's mass as α = 1.77 would in a round band. By direction and band, the masses run from about 0.36 to 3.9 or more, so one mass stands for them only roughly. None of these numbers for the electrons counts as a value, since the crystal would distort.", "Holes, at a point near k = (−0.42, 0.15, 0.25): the conductivity mass is 1.0, and α uses ⟨√m⟩² = 1.2. Summed over the polar modes, α is 1.68, and with a mean phonon of 23 meV the length √(ħ/2mω) is 11.9 Å. The polaron is bound by 39.4 meV, and its mass is 1.5. By direction and band, the masses run from about 0.61 to 2.7 or more, so one mass stands for them only roughly. None of these numbers for the holes counts as a value, since the crystal would distort, and since in r²SCAN+rVV10 another valley at a point near k = (0.48, 0.19, −0.24), or a flat stretch of the band, lies within 0.05 eV of their edge, and the model leaves that out.", "With so narrow a calculated gap, ε∞ and a light band's mass can be far off, and the polarons' values with them."]}, "run_times": {"this_property": ["r²SCAN+rVV10 finite-difference Γ-point phonons with their ground state (9 atoms, 96 k-points): 3.1 min on 16 vCPUs (Intel Xeon).", "r²SCAN DFPT permittivity and Born charges with their ground state (9 atoms, 96 k-points, further k-points of its own for the field's response): 72 s on 16 vCPUs (Intel Xeon).", "r²SCAN+rVV10 single point with band energies, 8 runs (9 atoms, 96 k-points): from 6 s (bands at 1 k-point) to 30 s (bands at 189 k-points) on 16 vCPUs (Intel Xeon), summing to 1.8 min.", "Together these used 98 vCPU-minutes."]}}